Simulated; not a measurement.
{"formula": "Cs2MoSCl5", "space_group": "I4mm", "property": "effective masses", "method": {"name": "r²SCAN+U+rVV10 without spin–orbit coupling or phonons, as the bare bands' conductivity masses, averaged over each edge's carriers at 300 K", "program": "The DFT code and BoltzTraP2 26.3.1"}, "notes": ["A carrier's mass is the harmonic mean over directions.", "The distance to the next band is the least at one k-point, among the states within 0.1 eV of the edge.", "The masses are averaged over magnetic domains.", "The moments are held in their order, which a real crystal may have lost at 300 K. Another order, even of nearly the same energy, can halve or double a heavy mass.", "These masses can depend strongly on the U, and with the same U two codes differed by a quarter in one of our tests. Real carriers in such a crystal may hop as small polarons, which are left out.", "The remaining notes are on the crystal's structure and ground state.", "r²SCAN+U+rVV10 can choose the wrong magnetic order, or give one to a crystal that really has none."], "caution": "Some of these results are doubtful; see the notes after them.", "structure": {"cell": {"a": 7.353, "c": 9.721}, "sites": [["Cs", "4b", 0, 0.5, 0], ["Mo", "2a", 0, 0, 0.2266], ["S", "2a", 0, 0, 0.0054], ["Cl", "2a", 0, 0, 0.4844], ["Cl", "8c", 0.2326, 0.2326, 0.25]], "relaxed_in": "r²SCAN+U+rVV10 (U = 2.7 eV on Mo)", "starting_structure": "a calculated one from the Alexandria database"}, "values": {"electron_mass_mₑ": 11, "electron_masses_by_direction_mₑ": {"in the ab plane": 14, "along c": 7.5}, "electron_density_of_states_mass_mₑ": 8.6, "effective_density_of_conduction_states_at_300_K_per_cm3": 6.3e+20, "distance_to_the_next_conduction_band_of_its_spin_eV": 0.0, "hole_mass_mₑ": 9.6, "hole_masses_by_direction_mₑ": {"in the ab plane": 11, "along c": 7.5}, "hole_density_of_states_mass_mₑ": 6.6, "effective_density_of_valence_states_at_300_K_per_cm3": 4.3e+20, "distance_to_the_next_valence_band_of_its_spin_eV": 0.03}, "ground_state": {"method": "r²SCAN+U+rVV10", "program": "dft", "energy_above_hull_meV_per_atom": 121, "magnetic_order": "antiferromagnetic", "kind_of_order_is_decided_in_this_method": false}, "notes_on_the_results": {"notes": ["The magnetic cell is twice as large as the crystal's primitive cell. That folds the bands, so the next band can be the same one, brought from another wavevector.", "The remaining notes are on the crystal's structure and ground state.", "The magnetic order is undecided, since the lowest states are too close to rank with confidence.", "The gap depends on the order: in r²SCAN+U+rVV10 and on the same k-points, another state, with a net moment of 1.0 μB per formula unit, has a gap that is 0.16 eV narrower.", "The gap in r²SCAN+U+rVV10 may be too narrow, but a U on Mo or W can also open a gap in a crystal that is really a metal."], "on_the_method": {"known_error": "We have no test on magnets or on bands as narrow as its electrons' and holes', whose masses depend strongly on the functional and the U, and whose real carriers often hop as small polarons."}}, "run_times": {"this_property": ["r²SCAN+U+rVV10 single point with band energies, 5 runs (18 atoms, 72 k-points, spin-polarised): from 20 s (bands at 26 k-points) to 3.3 min (bands at 320 k-points) on 16 vCPUs, summing to 7.8 min.", "BoltzTraP2, band interpolation and Boltzmann transport (18 atoms, 18 bands, 209 irreducible k-points): 3 s on 4 vCPUs (AMD EPYC).", "Together these used 2.1 vCPU-hours."]}}